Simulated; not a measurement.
{"formula": "Sc2Co5NiB2", "space_group": "P4/mbm", "property": "plasma frequency and Fermi velocity", "method": {"name": "r²SCAN", "program": "The DFT code and BoltzTraP2 26.3.1", "known_error": "In our tests on 28 metals, its plasma frequencies missed the measured ones by 13% in the median and were mostly too high, most of all in the magnets Fe and FeSn, at 1.7 and 2.6 times the measured."}, "notes": ["BoltzTraP2 interpolated the bands from 112 irreducible k-points. The sums over the Fermi surface are at 300 K, without spin–orbit coupling. The plasma frequency is Drude's, unscreened. All electrons are taken to have one mean free path λ, which isn't calculated. Correlations that make electrons heavier are left out.", "These are the figures of the magnetic order that is given, and can change much with that order.", "The remaining notes are on the crystal's structure and ground state.", "r²SCAN puts the magnetic metals Cr, Fe and Co too low in energy beside many of their compounds, so one that has been made can seem unstable, most of all where that element is among its competing phases.", "r²SCAN can give a metal moments that are too large, or that the real one lacks, and can choose the wrong order."], "caution": "The crystal's structure or ground state is in some doubt; see the notes after the results.", "structure": {"cell": {"a": 8.627, "c": 2.93}, "sites": [["Sc", "4g", 0.1761, 0.6761, 0], ["Co", "2c", 0, 0.5, 0.5], ["Co", "8j", 0.068, 0.2179, 0.5], ["Ni", "2a", 0, 0, 0], ["B", "4g", 0.3785, 0.8785, 0]], "relaxed_in": "r²SCAN", "starting_structure": "a calculated one from the Alexandria database"}, "values": {"plasma_frequency_eV": 2.76, "rms_fermi_velocity_1e5_m_per_s": 2.5, "resistivity_times_mean_free_path_1e-16_ohm_m2": 20.0, "lowest_plasma_frequency_eV": 2.09, "highest_plasma_frequency_eV": 3.75, "resistivity_times_mean_free_path_along_best_axis_1e-16_ohm_m2": 12.2, "resistivity_times_mean_free_path_along_worst_axis_1e-16_ohm_m2": 29.4, "spin_polarisation_of_current_percent": 33}, "ground_state": {"method": "r²SCAN", "program": "dft", "energy_above_hull_meV_per_atom": 79, "magnetic_order": "ferrimagnetic", "kind_of_order_is_decided_in_this_method": false}, "notes_on_the_results": {"notes": ["The plasma frequency is 2.09 eV in the ab plane and 3.75 along c, with a root mean square of 2.76.", "The resistivity times λ is 29.4 × 10⁻¹⁶ Ω m² in the ab plane and 12.2 along c, with a harmonic mean of 20.0.", "The mean plasma frequency is 2.24 eV for the majority spin and 1.60 eV for the minority spin, which add in squares. In these sums the two spins have 0.13 and 0.37 states per eV and atom, with root-mean-square velocities of 3.98 and 1.69 × 10⁵ m/s. With one relaxation time, the current's spin polarisation is 33%, in favour of the majority spin.", "The remaining notes are on the crystal's structure and ground state.", "The magnetic order is undecided, since the lowest states are too close to rank with confidence."]}, "run_times": {"this_property": ["r²SCAN single point with band energies, 4 runs (20 atoms, 384 k-points, spin-polarised): from 51 s (bands at 50 k-points) to 74 s (bands at 112 k-points) on 16 vCPUs (Intel Xeon), summing to 4.4 min.", "BoltzTraP2, band interpolation and Boltzmann transport, 2 runs (20 atoms, 23 bands): 7 s (112 irreducible k-points) and 8 s (50 irreducible k-points) on 4 vCPUs (AMD EPYC).", "Together these used 72 vCPU-minutes."]}}